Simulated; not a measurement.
{"formula": "Cs2Pd3Te4", "space_group": "Fmmm", "property": "lattice thermal conductivity", "of": {"temperature_K": 300}, "method": {"name": "the phonons' Boltzmann equation with three-phonon, four-phonon and isotope scattering, and wave-like tunnelling between branches, on forces from r²SCAN+rVV10", "program": "The DFT code, phono3py 4.13 and FourPhonon 1.3, with our own scripts for the force constants", "known_error": "In our test of r²SCAN near 300 K on 44 crystals that are bonded in three dimensions, it lay typically 13% above single crystals' measured values and 50% above polycrystals', and one in ten was off by a factor of 2."}, "notes": ["The crystal is taken as perfectly ordered, and any mixing of its elements on one kind of site, as in a solid solution, would usually lower the conductivity, and greatly if their masses differ widely.", "The conductivity is a mean over directions, for the perfect lattice as it is at 0 K, whether or not that survives to this temperature.", "The force constants were fitted to the forces in 132 randomly displaced supercells, with Born charges found by perturbation theory with r²SCAN.", "The strongest bonds set the cubic forces' share, which says little of a loosely held atom.", "The carriers' medians are weighted by the heat that each mode carries, and that of the free path needn't be the product of the other two. These medians follow whichever modes still carry the heat, so more scattering can raise them.", "The carriers' speed along a direction is only its part that way, and the figures that name no direction are of the mean.", "Branches are counted from the lowest at each wavevector.", "The phonons' mesh has 1,100 wavevectors, and a listed mode's share of the heat is that of all its equivalent wavevectors together. The modes nearest Γ also stand for the longer waves that the mesh misses, so their shares, and those of the lowest frequencies, depend on the mesh.", "Tunnelling between branches is in the conductivity, and is left out of the shares of the heat and of the medians.", "An element's sites are numbered in the order in which the structure lists them.", "Wavevectors q are in the reciprocal axes of the conventional cell.", "The values leave out spin–orbit coupling.", "The remaining notes are on the crystal's structure and ground state.", "Without spin–orbit coupling, a narrow gap in r²SCAN+rVV10 of a compound of Sb, Te, Hg or Tl can be too wide as well as too narrow."], "caution": "Some of these results are doubtful; see the notes after them.", "structure": {"cell": {"a": 6.856, "b": 11.905, "c": 14.433}, "sites": [["Cs", "8i", 0, 0, 0.3569], ["Pd", "4a", 0, 0, 0], ["Pd", "8e", 0.25, 0.25, 0], ["Te", "16m", 0, 0.1667, 0.1201]], "relaxed_in": "r²SCAN+rVV10", "starting_structure": "a calculated one, made by putting other elements into a structure from the Materials Project or the Crystallography Open Database and relaxing it with the learned potential PET-OMat"}, "values": {"conductivity_W_per_m_K": 0.97, "conductivity_by_axis_W_per_m_K": {"a": 1.3, "b": 1.2, "c": 0.37}, "isotopically_pure_conductivity_W_per_m_K": 0.98, "conductivity_in_100_nm_grains_W_per_m_K": 0.8, "conductivity_by_axis_within_one_100_nm_grain_W_per_m_K": {"a": 1.1, "b": 1.0, "c": 0.28}, "frequency_below_which_heat_is_carried_in_100_nm_grains_cm-1": {"50%": 30, "90%": 68}, "percent_of_heat_by_the_lowest_three_branches_in_100_nm_grains": 66, "lattice_thermal_diffusivity_mm2_per_s": 0.79, "isochoric_heat_capacity_MJ_per_m3_K": 1.23, "heat_carriers": {"median_free_path_nm": 15, "median_speed_km_per_s": 1.3, "median_lifetime_ps": 10, "percent_of_heat_capacity_that_carries_half_the_heat": 1.9}, "heat_carriers_along_the_best_direction": {"median_speed_km_per_s": 0.99, "median_lifetime_ps": 10, "percent_of_heat_capacity_that_carries_half_the_heat": 1.3}, "heat_carriers_along_the_worst_direction": {"median_speed_km_per_s": 0.67, "median_lifetime_ps": 16, "percent_of_heat_capacity_that_carries_half_the_heat": 0.32}, "frequency_below_which_heat_is_carried_cm-1": {"50%": 28, "90%": 63}, "percent_of_heat_by_frequency_cm-1": {"0 to 10": 10, "10 to 20": 23, "20 to 30": 21, "30 to 40": 16, "40 to 50": 11, "50 to 60": 7, "60 to 70": 4, "70 to 80": 3, "80 to 90": 1, "over 90": 5}, "percent_of_heat_by_branch": {"1": 25, "2": 17, "3": 28, "4": 6, "5": 4, "6": 2, "7 to 27": 17}, "modes_that_carry_the_most_heat": [{"branch": 3, "at": "q = (1/11, 0, 1/5)", "equivalent_wavevectors": 4, "frequency_cm-1": 13, "speed_km_per_s": 2.4, "lifetime_ps": 40, "percent_of_heat": 2.0}, {"branch": 3, "at": "q = (1/11, 0, 0)", "equivalent_wavevectors": 2, "frequency_cm-1": 12, "speed_km_per_s": 2.7, "lifetime_ps": 48, "percent_of_heat": 1.6}, {"branch": 3, "at": "q = (1/11, 1/5, 1/5)", "equivalent_wavevectors": 8, "frequency_cm-1": 21, "speed_km_per_s": 2.5, "lifetime_ps": 14, "percent_of_heat": 1.5}, {"branch": 3, "at": "q = (0, 0, 1/5)", "equivalent_wavevectors": 2, "frequency_cm-1": 9, "speed_km_per_s": 1.9, "lifetime_ps": 68, "percent_of_heat": 1.2}, {"branch": 3, "at": "q = (1/11, 1/5, 0)", "equivalent_wavevectors": 4, "frequency_cm-1": 19, "speed_km_per_s": 2.7, "lifetime_ps": 17, "percent_of_heat": 1.2}, {"branch": 1, "at": "q = (1/11, 0, 1/5)", "equivalent_wavevectors": 4, "frequency_cm-1": 9, "speed_km_per_s": 1.5, "lifetime_ps": 59, "percent_of_heat": 1.1}, {"branch": 3, "at": "q = (2/11, 1/5, 1/5)", "equivalent_wavevectors": 8, "frequency_cm-1": 28, "speed_km_per_s": 2.4, "lifetime_ps": 14, "percent_of_heat": 1.1}, {"branch": 3, "at": "q = (1/11, 2/5, 1/5)", "equivalent_wavevectors": 8, "frequency_cm-1": 33, "speed_km_per_s": 2.4, "lifetime_ps": 14, "percent_of_heat": 1.1}], "heat_capacity_weighted_anharmonic_linewidth_percent_of_frequency": 2.0, "cubic_forces_at_classical_thermal_displacements_percent_of_harmonic": 24, "four_phonon_percent_of_heat_carrying_phonons_scattering": 13, "tunnelling_percent_of_conductivity": 6}, "ground_state": {"method": "r²SCAN+rVV10", "program": "dft", "energy_above_hull_meV_per_atom": 0, "magnetic_order": "none"}, "notes_on_the_results": {"notes": ["The conductivity would be 18% higher without four-phonon scattering, and 5% lower in the relaxation-time approximation.", "Our own correction for the longest sound waves, which phono3py's mesh samples poorly, gives 7% of the conductivity.", "The grains' walls are taken to scatter every phonon. The conductivity in grains includes 0.06 W/(m K) of tunnelling, which was calculated again with the walls' scattering added to the modes' widths. The values by axis within one grain include tunnelling.", "Tunnelling isn't calculated again for the mean values without four-phonon scattering and with one isotope of each element, but is held at 0.06 W/(m K).", "By the fitted force constants, the lowest optical mode at Γ is 43 cm⁻¹, moving the atoms mostly along c, with 66% of its kinetic energy on Cs, 23% on Te and 11% on Pd; and the lowest mode of the waves that double the cell, at the zone-boundary point q = (0, 0, 1), is 10 cm⁻¹, moving the atoms mostly along a, with 49% of its kinetic energy on Te, 32% on Pd (21% on Pd2 and 10% on Pd1) and 19% on Cs. Under 40 cm⁻¹ the fit can be off by tens of cm⁻¹, and can hide a weak instability. A mode can be low because its atoms are heavy, so these shares needn't show which atom is held most loosely.", "In its harmonic spectrum, by frozen waves, a mode at Γ or on the zone's boundary is too soft, beside the calculation's noise, to be sure of its frequency or that it's real."]}, "run_times": {"this_property": ["Drawing of randomly displaced supercells: 1 s on 4 vCPUs (Intel Xeon).", "r²SCAN+rVV10 single point, 18 runs (27 atoms, 6 k-points): 20 to 45 s each on 4 vCPUs (Intel Xeon), summing to 9.8 min.", "r²SCAN+rVV10 single point, 118 runs: from 5 s (27 atoms, 2×2×2 k-mesh) to 49 s (45 atoms, 9 k-points) on 16 vCPUs, summing to 39 min.", "r²SCAN DFPT permittivity and Born charges with their ground state (9 atoms, 96 k-points, further k-points of its own for the field's response): 69 s on 16 vCPUs (Intel Xeon).", "phono3py and FourPhonon, phonon Boltzmann transport with three-phonon scattering and randomly sampled four-phonon processes, after a fit of force constants to given forces (9 atoms, 1,100 three-phonon q-points): 3.9 min on 16 vCPUs (Intel Xeon).", "Together these used 12 vCPU-hours."]}}